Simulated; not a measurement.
{"formula": "Ti2V4O9", "space_group": "P-3c1", "property": "band gap", "method": {"name": "HSE06, without phonons or spin–orbit coupling", "program": "dft", "known_error": "In our tests on seven magnetic oxides of Ti or V, HSE06's gap was 0.9 to 2.2 eV wider than the measured one."}, "notes": ["HSE06 can hold up moments and open a false gap in a compound that is really a metal, as many with one d electron or a mixed valence are.", "The remaining notes are on the crystal's structure and ground state.", "r²SCAN+U can choose the wrong magnetic order, or give one to a crystal that really has none."], "structure": {"cell": {"a": 5.069, "c": 13.889}, "sites": [["Ti", "4c", 0, 0, 0.1473], ["V", "4d", "1/3", "2/3", 0.01], ["V", "4d", "1/3", "2/3", 0.3179], ["O", "6f", 0.2983, 0, 0.25], ["O", "12g", 0.0223, 0.3453, 0.9142]], "relaxed_in": "r²SCAN+U (U = 1.4 eV on Ti and 1 eV on V)", "starting_structure": "a calculated one from the Alexandria database"}, "values": {"band_gap_eV": 1.63, "gap_type": "direct", "valence_top_at": "Γ", "conduction_bottom_at": "Γ", "least_direct_gap_eV": 1.63, "sizes_of_the_largest_moments_within_atomic_spheres_μB": {"V": 1.88}}, "ground_state": {"method": "r²SCAN+U", "program": "dft", "energy_above_hull_meV_per_atom": 0, "band_gap_eV": 0.99, "magnetic_order": "antiferromagnetic"}, "notes_on_the_results": {"notes": ["The conduction bands are as low at K, to within 0.01 eV."]}, "run_times": {"this_property": ["HSE06 single point with band energies (30 atoms, 36 k-points, bands at 3 k-points, spin-polarised): 3.3 min on 16 vCPUs (Intel Xeon)."]}}